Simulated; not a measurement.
{"formula": "Er2OS2", "space_group": "P2_1/c", "property": "electric field gradients and quadrupole couplings", "method": {"name": "r²SCAN", "program": "our DFT code", "known_error": "In our tests on 74 crystals, 83 quadrupole couplings of various elements lay typically 10% from the measured ones, and within 25% four times in five, though small ones can be far off."}, "notes": ["The gradients are for atoms at rest. Vzz is the tensor's principal value of largest size. A coupling is the size of eQVzz/h, for the isotope's tabulated quadrupole moment Q (Stone, IAEA, INDC(NDS)-0833, 2021). A site's number counts its element's sites in the structure's order.", "Any hyperfine field from the 4f moments of Er is left out.", "The remaining notes are on the crystal's structure and ground state.", "Er is calculated as trivalent, with its 4f electrons held in the core, so their moment and levels are left out. Its PAW file is pslibrary's, regenerated with an added f projector that was set by agreement with VASP.", "The gap in r²SCAN is usually too narrow, but the 4f levels that are left out, above all Pr's and Tb's, can really lie inside a wide gap, and make the real one narrower still."], "caution": "Some of these results are doubtful; see the notes after them.", "values": {"sites": {"Er1": {"Vzz_1e21_V_per_m2": null}, "Er2": {"Vzz_1e21_V_per_m2": null}, "O": {"Vzz_1e21_V_per_m2": -1.09, "asymmetry": 0.4, "Vzz_axis": "at 53° to its shortest bond (to Er)", "isotope": "17O", "quadrupole_coupling_size_MHz": 0.674, "highest_NQR_line_MHz": 0.196}, "S1": {"Vzz_1e21_V_per_m2": 1.86, "asymmetry": 0.1, "isotope": "33S", "quadrupole_coupling_size_MHz": 3.11, "highest_NQR_line_MHz": 1.56}, "S2": {"Vzz_1e21_V_per_m2": -2.75, "asymmetry": 0.82, "isotope": "33S", "quadrupole_coupling_size_MHz": 4.62, "highest_NQR_line_MHz": 2.56}}}, "structure": {"cell": {"a": 8.181, "b": 6.801, "c": 6.789, "beta": 99.55}, "sites": [["Er", "4e", 0.0753, 0.1453, 0.3236], ["Er", "4e", 0.3608, 0.5534, 0.2501], ["O", "4e", 0.1164, 0.087, 0.6499], ["S", "4e", 0.1809, 0.6321, 0.5786], ["S", "4e", 0.4242, 0.2227, 0.4694]], "relaxed_in": "r²SCAN", "starting_structure": "a calculated one from the Materials Project"}, "ground_state": {"method": "r²SCAN", "program": "our DFT code", "energy_above_hull_meV_per_atom": 16, "magnetic_order_without_4f_moments": "none"}, "notes_on_the_results": {"notes": ["In 10²¹ V/m², Vzz comes out as −27.6 (asymmetry 0.28) at Er1 and −16.8 (asymmetry 0.46) at Er2. That isn't given as a value, since the 4f electrons are frozen as a round shell, which leaves out their own gradient.", "By Löwdin's projections, O's p orbital along the axis of Vzz holds 1.67 electrons, and the two across it 1.65 each on average. These counts move charge from anions to cations, so they compare only between sites with like neighbours, and to about 0.03 electron. In our tests an imbalance of under 0.2 electron followed the gradient poorly.", "Where the asymmetry is near 1, Vzz's sign and axis say little."]}, "run_times": {"this_property": ["Our DFT code, r²SCAN single point with electric field gradients (20 atoms, 120 k-points): 11 s on 16 vCPUs (AMD EPYC).", "Our DFT code, r²SCAN single point (20 atoms, 120 k-points): 17 s on 16 vCPUs (AMD EPYC).", "Together these used 7.5 vCPU-minutes."]}}